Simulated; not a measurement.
{"formula": "Sr2MnS3", "space_group": "Pnma", "property": "refractive index and optical absorption", "method": {"name": "r²SCAN by independent particles, moved to HSE06's gap, without excitons, local fields, phonons or spin–orbit coupling", "program": "dft", "known_error": "We have no test on magnets, and in our tests on 54 other crystals with direct gaps over 1.2 eV, it missed the refractive index measured below the gap by 3% on average."}, "notes": ["In a magnet one shift for all transitions is crude, and those within an ion's own shell, which colour many such crystals, are missing.", "The onsets share the error of HSE06's gap. In our tests on eight chalcogenides of divalent manganese, HSE06 missed the measured gap by 0.3 eV on average, and was about 1 eV too narrow in the one oxide.", "The remaining notes are on the crystal's structure and ground state.", "r²SCAN can choose the wrong magnetic order, or give one to a crystal that really has none."], "caution": "Some of these results are doubtful; see the notes after them.", "structure": {"cell": {"a": 8.506, "b": 4.123, "c": 16.503}, "sites": [["Sr", "4c", 0.0828, 0.25, 0.2156], ["Sr", "4c", 0.235, 0.25, 0.9576], ["Mn", "4c", 0.1194, 0.25, 0.6315], ["S", "4c", 0.0131, 0.25, 0.4015], ["S", "4c", 0.1789, 0.25, 0.7733], ["S", "4c", 0.3741, 0.25, 0.5726]], "relaxed_in": "r²SCAN", "starting_structure": "a calculated one from the Alexandria database"}, "values": {"refractive_index_at_long_wavelengths": 2.21, "electronic_permittivity": 4.87, "refractive_index_at_589_nm": 2.31, "refractive_index_at_589_nm_by_polarisation": {"along a": 2.3, "along b": 2.34, "along c": 2.29}, "birefringence_at_long_wavelengths": 0.03, "birefringence_at_589_nm": 0.042, "abbe_number": 15, "onset_of_direct_absorption_at_1_per_μm_eV": 3.4, "onset_above_band_gap_eV": 0.36, "onset_of_direct_absorption_at_10_per_μm_eV": 3.81, "direct_absorption_at_589_nm_per_μm": 0, "efficiency_of_an_ideal_solar_cell_0.5_μm_thick_by_direct_absorption_percent": 1.6}, "ground_state": {"method": "r²SCAN", "program": "dft", "energy_above_hull_meV_per_atom": 21, "magnetic_order": "antiferromagnetic"}, "notes_on_the_results": {"notes": ["Every transition is moved up by 0.84 eV, which makes the least direct gap 3.04 eV, as in HSE06. That is also its band gap.", "The transition across r²SCAN's least direct gap is forbidden or nearly so: its Kane energy 2|p|²/m is under 0.01 eV. The first transition at that point whose mean Kane energy is 1 eV or more lies 1.03 eV higher.", "Direct absorption that is under 1 per μm, but can still matter in a thick piece, begins at the least direct gap of 3.04 eV.", "Some polarisation reaches 1 per μm at 3.39 eV, and at 3.48 eV all of them do, a spread of 0.09 eV. By axis, it is first reached at 3.42 eV along a, 3.39 eV along b and 3.39 eV along c.", "Up to 10 eV, the mean ε₂, smoothed, has a peak of 6.8 at 8.0 eV.", "Sunlight (AM1.5G) offers 1.7 mA/cm² above the band gap of 3.04 eV, of which a film 500 nm thick on a mirror, with no reflection at its front, absorbs 0.6. With only the radiative loss of a perfect absorber with that gap, a film's efficiency would be 1.6%.", "The order of its spins splits polarisations that the given structure makes alike, so the spread of the onsets is unsure, and the birefringence may owe something to that order.", "The remaining notes are on the crystal's structure and ground state.", "Without a U, the gap in r²SCAN of a compound with moments on an open d shell can be several times too narrow."]}, "run_times": {"this_property": ["HSE06 single point with band energies (48 atoms, 4 k-points, bands at 6 k-points, spin-polarised): 2.1 min on 32 vCPUs (AMD EPYC).", "r²SCAN single point with independent-particle optics (48 atoms, 48 k-points, 331 empty bands, spin-polarised): 81 min on 32 vCPUs (AMD EPYC).", "r²SCAN single point with independent-particle optics (48 atoms, 48 k-points, 1 k-point for the optics, 201 empty bands, spin-polarised): 5.2 min on 16 vCPUs (AMD EPYC).", "Together these used 45 vCPU-hours."]}}